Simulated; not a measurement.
{"formula": "C5H10Cl2O2", "space_group": "Cc", "property": "electric field gradients and quadrupole couplings", "method": {"name": "r²SCAN+rVV10", "program": "dft", "known_error": "In our tests on 74 crystals, 83 quadrupole couplings of various elements lay typically 10% from the measured ones, and within 25% four times in five, though small ones can be far off."}, "notes": ["The gradients are for atoms at rest. Vzz is the tensor's principal value of largest size. A coupling is the size of eQVzz/h, for the isotope's tabulated quadrupole moment Q (Stone, IAEA, INDC(NDS)-0833, 2021). A site's number counts its element's sites in the structure's order.", "Our tests had no ²H. Where water or a CH₃, NH₃ or NH₄ group turns, a measured coupling is an average, and can be far smaller.", "The remaining notes are on the crystal's structure and ground state.", "In a crystal of molecules, the gap in r²SCAN+rVV10 was typically 35 to 45% narrower than by G₀W₀ in our tests."], "caution": "Some of these results are doubtful; see the notes after them.", "values": {"sites": {"C1": {"Vzz_1e21_V_per_m2": 4.78, "asymmetry": 0.23}, "C2": {"Vzz_1e21_V_per_m2": 3.69, "asymmetry": 0.32}, "C3": {"Vzz_1e21_V_per_m2": -0.57, "asymmetry": 0.93}, "C4": {"Vzz_1e21_V_per_m2": 4.49, "asymmetry": 0.26}, "C5": {"Vzz_1e21_V_per_m2": 3.88, "asymmetry": 0.34}, "H1": {"Vzz_1e21_V_per_m2": 2.73, "asymmetry": 0.06, "isotope": "2H", "quadrupole_coupling_size_MHz": 0.189, "highest_NQR_line_MHz": 0.144}, "H2": {"Vzz_1e21_V_per_m2": 2.61, "asymmetry": 0.07, "isotope": "2H", "quadrupole_coupling_size_MHz": 0.18, "highest_NQR_line_MHz": 0.138}, "H3": {"Vzz_1e21_V_per_m2": 2.69, "asymmetry": 0.04, "isotope": "2H", "quadrupole_coupling_size_MHz": 0.186, "highest_NQR_line_MHz": 0.141}, "H4": {"Vzz_1e21_V_per_m2": 2.92, "asymmetry": 0.16, "isotope": "2H", "quadrupole_coupling_size_MHz": 0.202, "highest_NQR_line_MHz": 0.159}, "H5": {"Vzz_1e21_V_per_m2": 2.66, "asymmetry": 0.07, "isotope": "2H", "quadrupole_coupling_size_MHz": 0.184, "highest_NQR_line_MHz": 0.141}, "H6": {"Vzz_1e21_V_per_m2": 2.75, "asymmetry": 0.06, "isotope": "2H", "quadrupole_coupling_size_MHz": 0.19, "highest_NQR_line_MHz": 0.146}, "H7": {"Vzz_1e21_V_per_m2": 2.68, "asymmetry": 0.07, "isotope": "2H", "quadrupole_coupling_size_MHz": 0.185, "highest_NQR_line_MHz": 0.142}, "H8": {"Vzz_1e21_V_per_m2": 2.63, "asymmetry": 0.08, "isotope": "2H", "quadrupole_coupling_size_MHz": 0.182, "highest_NQR_line_MHz": 0.14}, "H9": {"Vzz_1e21_V_per_m2": 2.62, "asymmetry": 0.08, "isotope": "2H", "quadrupole_coupling_size_MHz": 0.181, "highest_NQR_line_MHz": 0.139}, "H10": {"Vzz_1e21_V_per_m2": 2.83, "asymmetry": 0.18, "isotope": "2H", "quadrupole_coupling_size_MHz": 0.196, "highest_NQR_line_MHz": 0.155}, "O1": {"Vzz_1e21_V_per_m2": 15.3, "asymmetry": 0.95, "isotope": "17O", "quadrupole_coupling_size_MHz": 9.46, "highest_NQR_line_MHz": 2.52}, "O2": {"Vzz_1e21_V_per_m2": -15.9, "asymmetry": 0.93, "isotope": "17O", "quadrupole_coupling_size_MHz": 9.86, "highest_NQR_line_MHz": 2.64}, "Cl1": {"Vzz_1e21_V_per_m2": 34.5, "asymmetry": 0.0, "Vzz_axis": "towards a neighbouring C", "isotope": "35Cl", "quadrupole_coupling_size_MHz": 68.2, "highest_NQR_line_MHz": 34.1}, "Cl2": {"Vzz_1e21_V_per_m2": 35.6, "asymmetry": 0.04, "Vzz_axis": "towards a neighbouring C", "isotope": "35Cl", "quadrupole_coupling_size_MHz": 70.4, "highest_NQR_line_MHz": 35.2}}}, "structure": {"cell": {"a": 6.068, "b": 18.965, "c": 6.356, "beta": 98.61}, "sites": [["C", "4a", 0, 0.0746, 0], ["C", "4a", 0.0008, 0.2017, 0.1127], ["C", "4a", 0.1442, 0.1367, 0.0881], ["C", "4a", 0.2621, 0.1168, 0.3102], ["C", "4a", 0.315, 0.1557, 0.9428], ["H", "4a", 0.1015, 0.0282, -0.017], ["H", "4a", 0.1094, 0.2462, 0.1685], ["H", "4a", 0.1428, 0.1013, 0.4137], ["H", "4a", 0.1973, 0.3057, 0.6824], ["H", "4a", 0.228, 0.1733, 0.7884], ["H", "4a", 0.3613, 0.1611, 0.3808], ["H", "4a", 0.3757, 0.4376, 0.6019], ["H", "4a", 0.4143, 0.1093, 0.9164], ["H", "4a", 0.4081, 0.2847, 0.4566], ["H", "4a", 0.4198, 0.2536, 0.9505], ["O", "4a", 0.3504, 0.3107, 0.7607], ["O", "4a", 0.4591, 0.2103, 1.0356], ["Cl", "4a", 0.3463, 0.4084, 0.239], ["Cl", "4a", 0.4531, 0.0445, 0.3047]], "relaxed_in": "r²SCAN+rVV10", "starting_structure": "a measured one from the Crystallography Open Database"}, "ground_state": {"method": "r²SCAN+rVV10", "program": "dft", "energy_above_hull_meV_per_atom": 173, "magnetic_order": "none"}, "notes_on_the_results": {"notes": ["By Löwdin's projections, Cl1's p orbital along the axis of Vzz holds 1.30 electrons, and the two across it 1.96 each on average; Cl2's p orbital along the axis of Vzz holds 1.29 electrons, and the two across it 1.96 each on average. These counts move charge from anions to cations, so they compare only between sites with like neighbours, and to about 0.03 electron. In our tests such counts followed large changes of a gradient, but not always those of about 10%.", "Where the asymmetry is near 1, Vzz's sign and axis say little.", "The remaining notes are on the crystal's structure and ground state.", "Its volume ends 6% smaller than in the measured structure from which it began. The calculation leaves out thermal and zero-point expansion."]}, "run_times": {"this_property": ["r²SCAN+rVV10 single point with electric field gradients (38 atoms, 108 k-points): 26 s on 16 vCPUs (Intel Xeon).", "r²SCAN+rVV10 single point (38 atoms, 108 k-points): 22 s on 16 vCPUs (AMD EPYC).", "Together these used 13 vCPU-minutes."]}}